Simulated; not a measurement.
{"formula": "MnCl6F2", "space_group": "C2/m", "property": "magnetocrystalline anisotropy and orbital moments", "method": {"name": "r²SCAN with spin–orbit coupling, by second variation with a local stand-in for r²SCAN's exchange–correlation kernel in the spins' response", "program": "dft", "known_error": "On 20 ferromagnetic metals in our tests, given their measured structures and orders, it had the measured easy direction for 15 and the anisotropy constant within a factor of two for 10, but another order can reverse its sign."}, "notes": ["These values belong to the calculated collinear order, which may well not be the real one, and another order would have others.", "The finest k-mesh has 2,160 points, with 112 empty bands and a smearing of 0.1 eV.", "An element's sites are numbered as they come in the structure.", "The remaining notes are on the crystal's structure and ground state.", "Without a U, r²SCAN+rVV10 can turn an insulating oxide or halide with moments into a metal.", "r²SCAN+rVV10 can give a metal moments that are too large, or that the real one lacks, and can choose the wrong order."], "caution": "The crystal's structure or ground state is in some doubt; see the notes after the results.", "structure": {"cell": {"a": 8.298, "b": 15.589, "c": 3.197, "beta": 111.04}, "sites": [["Mn", "2a", 0, 0, 0], ["Cl", "4g", 0, 0.1456, 0], ["Cl", "8j", 0.1296, 0.3469, 0.6268], ["F", "4i", 0.1568, 0, 0.7086]], "relaxed_in": "r²SCAN+rVV10", "starting_structure": "a calculated one from the Alexandria database"}, "values": {"anisotropy_constant_MJ_per_m3": null}, "ground_state": {"method": "r²SCAN+rVV10", "program": "dft", "energy_above_hull_meV_per_atom": 106, "magnetic_order": "ferromagnetic", "kind_of_order_is_decided_in_this_method": false}, "notes_on_the_results": {"notes": ["None of the figures below is given as a value, since it is an oxide or a halide that comes out as a metal, which is often false and then spoils the anisotropy.", "Spin–orbit coupling is added to the collinear state by second variation. In r²SCAN the spin moments within atomic spheres are Mn 3.18, Cl1 −0.09, F 0.05 μB. The net spin moment gives μ₀M = 0.23 T.", "The easiest direction comes out as [0.26 0 1]. Spins along b cost 0.47 meV per magnetic atom more, and along [−0.90 0 1], the hardest, 0.58. The barrier between the first two is K = 0.393 MJ/m³, to within about 0.003 from the k-points and their smearing.", "Orbital moments within atomic spheres, in second variation, with the spins along [0.26 0 1] and then along b, and positive where parallel to the atom's spin: Mn −0.014 and −0.012; Cl1 0.002 and 0.003 μB.", "The remaining notes are on the crystal's structure and ground state.", "The crystal's relaxation began in space group P-1 with 9 atoms in the primitive cell, and ended within 0.03 Å of the higher symmetry of space group C2/m.", "The magnetic order is undecided, since the lowest states are too close to rank with confidence."]}, "run_times": {"this_property": ["r²SCAN single point with force-theorem magnetic anisotropy, 2 runs (9 atoms, 270 k-points, spin-polarised): 68 s and 5.4 min (2,160-point k-mesh for the non-self-consistent bands) on 16 vCPUs (Intel Xeon).", "pymatgen, Ewald sums of magnetic dipoles: 1 s on 4 vCPUs (Intel Xeon).", "Together these used 1.7 vCPU-hours."]}}